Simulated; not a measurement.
{"formula": "C28H34N8O4Se2", "space_group": "P-1", "property": "relaxed structure and formation energy", "method": {"name": "r²SCAN+rVV10", "program": "dft", "known_error": "On molecular and organic crystals with hydrogen in our tests, none with a Hubbard U, it put 14 formation energies 0.1 eV per atom below their measured enthalpies, and made volumes 5% too small, on average. Its competing phases and elements may have used any of our builds. Put on one zero, their energies agreed within 0.13 meV per atom in nine of ten, but about one magnetic run in fifty ended in another state."}, "notes": ["The hull is built from a list of measured and predicted phases of these elements, in the same method. Most of those were relaxed by a learned potential and then loosely by DFT, which in a few left the potential's cell as it was.", "The formation energy leaves out zero-point energy, which matters with so much hydrogen, and in our tests those of compounds rich in N–H bonds lay 0.06 to 0.19 eV per atom below their measured enthalpies.", "The cohesive energy is relative to free atoms, and not to free molecules.", "An organic compound can lie far above the hull and still keep, since its bonds change only over high barriers.", "The groups are judged by their atoms' distances, and leave out bonds to metals.", "A label such as C1 counts that element's sites, in the structure's order.", "The formation energy is relative to graphite, H₂ molecules, O₂ molecules, N₂ molecules and trigonal Se.", "Our list of phases has no other structure of this formula, so none was compared.", "In a crystal of molecules, the gap in r²SCAN+rVV10 was typically 35 to 45% narrower than by G₀W₀ in our tests."], "structure": {"cell": {"a": 4.913, "b": 12.224, "c": 11.55, "alpha": 84.8, "beta": 77.91, "gamma": 85.82}, "sites": [["C", "2i", 0.0227, 0.1762, 0.1299], ["C", "2i", 0.0505, 0.7791, 0.9877], ["C", "2i", 0.1011, 0.3232, 0.9586], ["C", "2i", 0.1282, 0.9228, 0.8128], ["C", "2i", 0.1981, 0.6511, 0.3866], ["C", "2i", 0.2071, 0.0447, 0.6456], ["C", "2i", 0.272, 0.6218, 0.4992], ["C", "2i", 0.2975, 0.9754, 0.8668], ["C", "2i", 0.3926, 0.5696, 0.7387], ["C", "2i", 0.4506, 0.6833, 0.5385], ["C", "2i", 0.4354, 0.0693, 0.8103], ["C", "2i", 0.4586, 0.3412, 0.346], ["C", "2i", 0.4806, 0.4509, 0.1516], ["C", "2i", 0.5033, 0.7996, 0.3695], ["H", "2i", -0.0032, 0.1569, 0.9499], ["H", "2i", 0.0165, 0.7609, 0.8057], ["H", "2i", 0.0466, 0.3903, 0.0173], ["H", "2i", 0.0499, 0.3519, 0.8729], ["H", "2i", 0.1826, 0.5498, 0.551], ["H", "2i", 0.2471, 0.1542, 0.1179], ["H", "2i", 0.1699, 0.5933, 0.7635], ["H", "2i", 0.276, 0.7614, 0.9752], ["H", "2i", 0.2337, 0.3629, 0.3666], ["H", "2i", 0.2667, 0.4856, 0.1753], ["H", "2i", 0.3, 0.771, 0.2413], ["H", "2i", 0.3268, 0.3065, 0.9443], ["H", "2i", 0.3322, 0.949, 0.9549], ["H", "2i", 0.4035, 0.4935, 0.6946], ["H", "2i", 0.4021, 0.4919, 0.9145], ["H", "2i", 0.476, 0.3745, 0.1101], ["H", "2i", 0.4774, 0.2636, 0.3029], ["O", "2i", 0.0336, 0.6058, 0.3422], ["O", "2i", 0.4068, 0.881, 0.145], ["N", "2i", 0.0882, 0.958, 0.7021], ["N", "2i", 0.3354, 0.7418, 0.3233], ["N", "2i", 0.3774, 0.106, 0.6956], ["N", "2i", 0.4366, 0.2261, 0.5273], ["Se", "2i", 0.1385, 0.0822, 0.4896]], "relaxed_in": "r²SCAN+rVV10", "before_relaxation": {"source": "a measured one from the Crystallography Open Database", "space_group": "P-1", "cell": {"a": 5.072, "b": 11.862, "c": 11.939, "alpha": 83.16, "beta": 82.78, "gamma": 84.36}, "sites": [["C", "2i", 0.0107, 0.178, 0.1351], ["C", "2i", 0.0425, 0.7835, 0.9867], ["C", "2i", 0.1119, 0.3171, 0.9606], ["C", "2i", 0.1422, 0.9205, 0.8089], ["C", "2i", 0.1809, 0.6599, 0.3882], ["C", "2i", 0.2181, 0.0405, 0.6429], ["C", "2i", 0.2622, 0.627, 0.4998], ["C", "2i", 0.3102, 0.9719, 0.8613], ["C", "2i", 0.4074, 0.565, 0.7332], ["C", "2i", 0.4419, 0.6859, 0.5391], ["C", "2i", 0.45, 0.0647, 0.8048], ["C", "2i", 0.462, 0.3411, 0.347], ["C", "2i", 0.4659, 0.4554, 0.157], ["C", "2i", 0.4862, 0.8054, 0.3747], ["H", "2i", 0.0072, 0.1521, 0.9671], ["H", "2i", 0.0355, 0.7567, 0.8195], ["H", "2i", 0.065, 0.381, 0.0064], ["H", "2i", 0.0665, 0.3402, 0.8833], ["H", "2i", 0.1899, 0.564, 0.5461], ["H", "2i", 0.2039, 0.1558, 0.136], ["H", "2i", 0.2203, 0.5865, 0.7494], ["H", "2i", 0.2357, 0.7619, 0.9882], ["H", "2i", 0.2678, 0.3628, 0.3584], ["H", "2i", 0.2758, 0.4793, 0.1734], ["H", "2i", 0.2819, 0.7722, 0.2573], ["H", "2i", 0.3037, 0.295, 0.9581], ["H", "2i", 0.3359, 0.9456, 0.9378], ["H", "2i", 0.4272, 0.496, 0.6973], ["H", "2i", 0.4465, 0.4848, 0.8938], ["H", "2i", 0.4864, 0.3848, 0.1204], ["H", "2i", 0.4877, 0.2705, 0.3088], ["O", "2i", 0.0163, 0.6164, 0.3433], ["O", "2i", 0.3907, 0.888, 0.1501], ["N", "2i", 0.0981, 0.9555, 0.6979], ["N", "2i", 0.3125, 0.7503, 0.3279], ["N", "2i", 0.3931, 0.1001, 0.6918], ["N", "2i", 0.4481, 0.2217, 0.5257], ["Se", "2i", 0.1405, 0.0794, 0.4889]]}}, "values": {"formation_energy_eV_per_atom": -0.169, "energy_above_hull_meV_per_atom": 168, "cohesive_energy_eV_per_atom": 4.78, "band_gap_eV": 2.46, "gap_is_direct": false, "least_direct_gap_eV": 2.5, "density_g_per_cm3": 1.73, "volume_Å3_per_atom": 8.87, "magnetic_order": "none", "covalent_groups_of_non_metals_per_formula_unit": {"C28H34N8O4Se2": 1}, "dimensions_of_bonding": 0, "is_polar": false, "nearest_neighbours_Å": {"H–N": 1.03, "C–H": 1.08, "C–O": 1.23, "C–N": 1.29, "C–Se": 1.91}, "neighbours": {"C1, C2, C9 and C12": "2 H at 1.09 to 1.10 Å (105° apart) and 2 C at 1.49 to 1.52 Å (C–C–C 110 to 117°)", "C3 and C13": "3 H at 1.09 Å and 1 C at 1.52 Å", "C4 and C10": "1 N at 1.36 to 1.37 Å and 2 C at 1.36 to 1.49 Å", "C5 and C11": "1 O at 1.23 to 1.24 Å, 1 N at 1.41 to 1.44 Å and 1 C at 1.41 to 1.43 Å", "C6": "2 N at 1.30 and 1.40 Å (122° apart) and 1 Se at 1.91 Å", "C7 and C8": "1 H at 1.08 Å and 2 C at 1.36 to 1.43 Å (C–C–C 120 to 121°)", "C14": "3 N (1 at 1.29, 1 at 1.34 and 1 at 1.41 Å)", "H1, H2, H3, H4, H5, H6, H7, H8, H9, H10, H12, H13, H14, H15, H16 and H17": "1 C at 1.08 to 1.10 Å", "H11": "1 N at 1.03 Å, facing 1 O at 1.71 Å (N–H···O 134°)", "O1 and O2": "1 C at 1.23 to 1.24 Å", "N1 and N4": "2 C at 1.29 to 1.37 Å (119 to 121° apart)", "N2": "1 H at 1.03 Å and 2 C at 1.34 and 1.41 Å (C–N–C 122°)", "N3": "3 C (1 at 1.40, 1 at 1.41 and 1 at 1.44 Å)", "Se": "1 C at 1.91 Å and 1 Se at 2.47 Å (C–Se–Se 89°)"}, "lowest_mixture_of_other_formulas": [{"formula": "NH3·H2O", "space_group": "Pbca", "share_of_atoms": 0.368, "formation_energy_eV_per_atom": -0.675}, {"formula": "C", "share_of_atoms": 0.364}, {"formula": "NH3", "space_group": "P2_13", "share_of_atoms": 0.168, "formation_energy_eV_per_atom": -0.365, "structure_is_from": "the Materials Project"}, {"formula": "(NH4)2Se5", "space_group": "P2_1/c", "share_of_atoms": 0.079, "formation_energy_eV_per_atom": -0.278, "structure_is_by_analogy": true}, {"formula": "CH4", "space_group": "I-43m", "share_of_atoms": 0.02, "formation_energy_eV_per_atom": -0.258, "structure_is_from": "the Materials Project"}], "energy_above_that_mixture_meV_per_atom": 168}, "measured": ["Measured at 120 K: a = 5.072 Å, b = 11.862 Å, c = 11.939 Å, α = 83.16°, β = 82.78° and γ = 84.36° (Acta Crystallographica B, 2006; COD 2100559). The relaxed volume is 4.3% smaller. In the measured cell, the relaxed fractional coordinates put every atom but H within 0.16 Å of its measured place, and every H within 0.33 Å. A measured place of H is often rough, above all where it was found with X-rays, which hardly see H and put it too near the atom that it is bonded to."], "notes_on_the_results": {"notes": ["DFT reaches this structure both by itself and after a learned potential has taken the relaxation's first steps. No distortion of lower symmetry was looked for, except any that an order of spins or orbitals brings, so the crystal may be unstable against one.", "The strongest bonds, judged by their lengths, form separate C₂₈H₃₄O₄N₈Se₂ groups, and the shortest contact between those is H–H at 2.17 Å. Between atoms other than H it is C–O at 3.16 Å.", "No moments survive from a start with parallel spins.", "The band gap is indirect, from the zone-boundary point k = (0.5, 0, 0.5) to the zone-boundary point k = (0, 0.5, 0). The least direct gap lies at the zone-boundary point k = (0.5, 0.5, 0.5). Here k is in the reciprocal axes of the conventional cell."]}, "run_times": {"relaxation_and_ground_state": ["The learned potential PET-MAD, first guess at the structure, which DFT may not use (76 atoms): 1.8 min on 4 vCPUs (AMD EPYC).", "r²SCAN+rVV10 single point, 2 runs (76 atoms, spin-polarised): 36 s (12 k-points) and 39 s (16 k-points) on 16 vCPUs (Intel Xeon).", "r²SCAN+rVV10 relaxation, 5 runs (76 atoms): from 18 s (12 k-points, 2 steps) to 94 s (12 k-points, 13 steps) on 16 vCPUs (Intel Xeon), summing to 4.4 min.", "r²SCAN+rVV10 single point with band energies, 2 runs (76 atoms, 16 k-points): 41 s (bands at 80 k-points) and 41 s (bands at 37 k-points) on 16 vCPUs (Intel Xeon).", "Together these used 2.0 vCPU-hours."]}}